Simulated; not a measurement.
{"formula": "BaAgSn2S6", "space_group": "C2/c", "property": "Mössbauer parameters", "of": {"nucleus": "119Sn"}, "method": {"name": "r²SCAN+rVV10", "program": "dft", "known_error": "In our tests its isomer shifts missed 27 measured ones by 0.12 mm/s on average, and its splittings were typically a quarter off, and too large for tin(II)."}, "notes": ["The parameters are for atoms at rest. Velocities are for the γ ray of 23.87 keV. The splitting has the sign of eQVzz, for the excited level's tabulated quadrupole moment Q of −132 mb (Stone, IAEA, INDC(NDS)-0833, 2021).", "The isomer shift is against CaSnO₃ or SnO₂, from the density at the nucleus by a straight line that is fitted to the measured shifts of 27 sites. How well it ranks similar crystals hasn't been tested.", "Spin–orbit coupling is left out, which can move the gradients at and beside Sn. In our tests it moved some heavy elements' by next to nothing, and Bi's in Bi₂Se₃ by over half."], "values": {"sites": {"Sn": {"isomer_shift_mm_per_s": 1.35, "quadrupole_splitting_mm_per_s": -1.18, "Vzz_1e21_V_per_m2": 13.4, "asymmetry": 0.63, "Vzz_axis": "towards a neighbouring S"}}}, "structure": {"cell": {"a": 14.149, "b": 11.69, "c": 6.777, "beta": 112.94}, "sites": [["Ag", "4e", 0, 0.1034, 0.25], ["Ba", "4e", 0, 0.6917, 0.25], ["Sn", "8f", 0.2329, 0.3944, 0.3892], ["S", "8f", 0.1016, 0.0803, 0.6296], ["S", "8f", 0.1285, 0.484, 0.5551], ["S", "8f", 0.161, 0.2137, 0.2271]], "relaxed_in": "r²SCAN+rVV10", "starting_structure": "a calculated one from the Alexandria database"}, "ground_state": {"method": "r²SCAN+rVV10", "program": "dft", "energy_above_hull_meV_per_atom": 105, "magnetic_order": "none"}, "notes_on_the_results": {"notes": ["By Löwdin's projections, Sn's valence shell holds 1.18 s and 1.95 p electrons, of which the p orbital along the axis of Vzz holds 0.63 electrons, and the two across it 0.66 each on average. These counts move charge from anions to cations, so they compare only between sites with like neighbours, and to about 0.03 electron. In our tests an imbalance of under 0.2 electron followed the gradient poorly. In a few test crystals an s electron was worth about +3.6 mm/s of shift, and a p electron −0.4."]}, "run_times": {"this_property": ["r²SCAN+rVV10 single point with electric field gradients, 2 runs (20 atoms): 27 s (180 k-points) and 56 s (432 k-points) on 16 vCPUs (AMD EPYC).", "r²SCAN+rVV10 single point (20 atoms, 180 k-points): 33 s on 16 vCPUs (AMD EPYC).", "Together these used 31 vCPU-minutes."]}}